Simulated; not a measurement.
{"formula": "Y2MoO3(SeO3)3", "space_group": "P-1", "property": "Bader charges", "method": {"name": "r²SCAN, with Bader's analysis of the density", "program": "our DFT code", "known_error": "In our tests on over 100 crystals, our DFT code's and VASP's mean charges of an element differed by 0.01 e in the median, and by about 0.3 e at most, in perchlorates, where our DFT code's match a calculation with all the electrons."}, "notes": ["Sites are numbered by element in the order of the structure's list, and are given only where an element's atoms differ by 0.05 e or more.", "A Bader charge is not an oxidation state: in a salt it's usually smaller, and in an alloy it also counts how the atoms share the space.", "Our own script averages the atoms' charges, and gives any maximum of the density on a bond between two like atoms of a non-metal or metalloid to those atoms.", "The remaining notes are on the crystal's structure and ground state.", "In a wide-gap oxide of Ti, V, Nb, Ta, Mo or W, the gap in r²SCAN is typically 0 to 15% below the measured edge of absorption, by our tests."], "structure": {"cell": {"a": 6.513, "b": 7.086, "c": 10.783, "alpha": 84.84, "beta": 73.19, "gamma": 86.46}, "sites": [["Y", "2i", 0.2027, 0.1825, 0.1686], ["Y", "2i", 0.2676, 0.3608, 0.4909], ["Mo", "2i", 0.2782, 0.1077, 0.7946], ["Se", "2i", 0.2026, 0.6604, 0.2167], ["Se", "2i", 0.2123, 0.8599, 0.5064], ["Se", "2i", 0.3424, 0.6368, 0.8578], ["O", "2i", 0.0402, 0.1916, 0.393], ["O", "2i", 0.0593, 0.8723, 0.1959], ["O", "2i", 0.0816, 0.6001, 0.3816], ["O", "2i", 0.1, 0.4996, 0.149], ["O", "2i", 0.1775, 0.8287, 0.8208], ["O", "2i", 0.2133, 0.1665, 0.9549], ["O", "2i", 0.2817, 0.0381, 0.5831], ["O", "2i", 0.3062, 0.3255, 0.7011], ["O", "2i", 0.3585, 0.662, 0.5403], ["O", "2i", 0.4269, 0.3453, 0.2706], ["O", "2i", 0.4499, 0.7282, 0.9617], ["O", "2i", 0.4533, 0.9752, 0.2323]], "relaxed_in": "r²SCAN", "starting_structure": "a measured one from the Crystallography Open Database"}, "values": {"mean_charges_e": {"Y": 2.34, "Mo": 2.8, "Se": 2.11, "O": -1.15}, "charges_of_unlike_sites_e": {"O1": -1.22, "O2": -1.19, "O3": -1.23, "O4": -1.17, "O5": -1.16, "O6": -1.0, "O7": -1.2, "O8": -1.01, "O9": -1.21, "O10": -1.21, "O11": -1.16, "O12": -1.04}, "mean_basin_volumes_Å3": {"Y": 12.2, "Mo": 9.2, "Se": 13.3, "O": 13.6}}, "ground_state": {"method": "r²SCAN", "program": "our DFT code", "energy_above_hull_meV_per_atom": 0, "magnetic_order": "none"}, "run_times": {"this_property": ["Our DFT code, r²SCAN single point with Bader charges (36 atoms, 90 k-points): 31 s on 16 vCPUs (AMD EPYC)."]}}